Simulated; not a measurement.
{"formula": "MnUO4", "space_group": "Imma", "property": "magnetic ground state among collinear orders", "method": {"name": "r²SCAN+U (U = 1.7 eV on Mn and 1 eV on uranium)", "program": "dft", "known_error": "On oxides and halides with a U in our tests, it told rightly whether a magnet has a net moment or is an antiferromagnet in 158 of 184, missed measured ordered moments by 0.3 μB on average, and gave an order to 10 of 11 that really have none."}, "notes": ["The moments are spins alone, and a site's is that within a sphere whose radius is about 0.4 of its atom's shortest bond.", "The values with spin–orbit coupling rest on a further run, with no atom moved and the spins started along c. All the others leave it out.", "In our tests on oxides of divalent Mn or Ni, the gap in r²SCAN with a U was mostly too narrow, by up to 1.8 eV.", "With spin–orbit coupling a gap in r²SCAN+U is usually too narrow, so it needn't be nearer the real one than the gap without."], "caution": "Some of these results are doubtful; see the notes after them.", "values": {"magnetic_order": "ferromagnetic", "kind_of_order_is_decided_in_this_method": true, "net_moment_μB_per_formula_unit": 5.0, "magnetisation_T": 0.74, "site_moments_μB": {"Mn": 4.12, "U": 0.19}, "with_spin_orbit": {"sizes_of_spin_moments_μB": {"Mn": 4.12, "U": 0.18}, "net_spin_moment_μB_per_formula_unit": 4.99}, "without_it_on_the_same_k_points": {"sizes_of_spin_moments_μB": {"Mn": 4.12, "U": 0.19}, "net_spin_moment_μB_per_formula_unit": 5.0}, "list_of_orders": [{"order": "parallel spins", "energy_meV_per_magnetic_atom": 0}, {"order": "spins opposed in none of the Mn–Mn pairs at 3.50 Å, 1/4 at 4.73 Å and half at 6.65 Å", "energy_meV_per_magnetic_atom": 3.8}, {"order": "spins opposed in none of the Mn–Mn pairs at 3.50 Å, all at 4.73 Å and none at 6.65 Å", "energy_meV_per_magnetic_atom": 6.1}, {"order": "spins opposed in none of the Mn–Mn pairs at 3.50 Å, half at 4.73 Å and all at 6.65 Å", "energy_meV_per_magnetic_atom": 7.6}, {"order": "spins opposed in all of the Mn–Mn pairs at 3.50 Å, half at 4.73 Å and all at 6.65 Å", "energy_meV_per_magnetic_atom": 9.4}]}, "measured": ["The measured magnetic order of its Mn atoms is antiferromagnetic, at low temperature (Bertaut et al., Journal de Physique et le Radium, 1962).", "A real order can be non-collinear, or repeat over a longer distance than any of the few arrangements that are calculated.", "Measured: ordered moment 4.9 μB (for Mn, neutron diffraction).", "Measured: ordered moment 4.88 μB (orthorhombic, for Mn, 4.2 K)."], "structure": {"cell": {"a": 6.649, "b": 7.007, "c": 6.726}, "sites": [["Mn", "4a", 0, 0, 0], ["U", "4e", 0, 0.25, 0.4823], ["O", "8h", 0, 0.0137, 0.6907], ["O", "8i", 0.2063, 0.25, 0.0188]], "relaxed_in": "r²SCAN+U (U = 1.7 eV on Mn and 1 eV on uranium)", "starting_structure": "a measured one from the Crystallography Open Database"}, "ground_state": {"method": "r²SCAN+U", "program": "dft", "energy_above_hull_meV_per_atom": 17}, "notes_on_the_results": {"notes": ["By their coarse meshes of k-points, the list's energies can be several meV off.", "This is the lowest state found from nine collinear starts. The list's distances and energies, per Mn, are from rougher runs with fewer k-points, on the structure relaxed from parallel spins. With the two compared states relaxed and with the full k-points, the best other state of short period lies 6.1 meV per Mn higher. An order that turns over less often, as with two layers up and two down, lies closer to parallel spins, at +3.7 meV per Mn with the full k-points, but isn't counted as the best other state. The list leaves out further states, from +8.0 up."]}}